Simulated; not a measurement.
{"formula": "Rh2Sb", "space_group": "Fm-3m", "property": "Bader charges", "method": {"name": "r²SCAN, with Bader's analysis of the density", "program": "our DFT code", "known_error": "In our tests on over 100 crystals, our DFT code's and VASP's mean charges of an element differed by 0.01 e in the median, and by about 0.3 e at most, in perchlorates, where our DFT code's match a calculation with all the electrons."}, "notes": ["A Bader charge is not an oxidation state: in a salt it's usually smaller, and in an alloy it also counts how the atoms share the space.", "Our own script averages the atoms' charges, and gives any maximum of the density on a bond between two like atoms of a non-metal or metalloid to those atoms.", "Electrons between the atoms, as in an electride, count as an atom's unless the density has a maximum there.", "The values leave out spin–orbit coupling."], "structure": {"cell": {"a": 5.994}, "sites": [["Rh", "8c", 0.25, 0.25, 0.25], ["Sb", "4a", 0, 0, 0]], "relaxed_in": "r²SCAN", "starting_structure": "a calculated one from the Alexandria database"}, "values": {"mean_charges_e": {"Rh": -0.35, "Sb": 0.69}, "mean_basin_volumes_Å3": {"Rh": 18.6, "Sb": 16.6}}, "ground_state": {"method": "r²SCAN", "program": "our DFT code", "energy_above_hull_meV_per_atom": 1, "magnetic_order": "none"}, "run_times": {"this_property": ["Our DFT code, r²SCAN single point with Bader charges (3 atoms, 16×16×16 k-mesh): 9 s on 4 vCPUs (AMD EPYC)."]}}